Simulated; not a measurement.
{"formula": "KSrCrBr6", "space_group": "P-31c", "property": "electric field gradients and quadrupole couplings", "method": {"name": "r²SCAN+U+rVV10 (U = 1 eV on Cr)", "program": "dft", "known_error": "In our tests on 74 crystals, none a known magnet or with a U, 83 quadrupole couplings lay typically 10% from the measured ones, but small ones can be far off, and in four salts with nearly degenerate d orbitals Fe's Mössbauer splittings were mostly 1.6 to 3 times too large."}, "notes": ["The gradients are for atoms at rest. Vzz is the tensor's principal value of largest size. A coupling is the size of eQVzz/h, for the isotope's tabulated quadrupole moment Q (Stone, IAEA, INDC(NDS)-0833, 2021).", "The gradients are those of the magnetic state, whose order, uneven filling of the orbitals or slight distortion can give a site a gradient or an asymmetry that the structure's symmetry forbids. Where it makes a site's atoms differ, the largest is given. An NQR line leaves out the hyperfine field of that order, which would split it.", "The remaining notes are on the crystal's structure and ground state.", "In our tests on five chlorides and bromides, the gap in r²SCAN with a U was up to 1.5 eV too narrow.", "r²SCAN+U+rVV10 can choose the wrong magnetic order, or give one to a crystal that really has none."], "caution": "The crystal's structure or ground state is in some doubt; see the notes after the results.", "values": {"sites": {"K": {"Vzz_1e21_V_per_m2": 0.018, "asymmetry": 0.0, "isotope": "39K", "quadrupole_coupling_size_MHz": 0.026, "highest_NQR_line_MHz": 0.013}, "Sr": {"Vzz_1e21_V_per_m2": 3.63, "asymmetry": 0.0, "isotope": "87Sr", "quadrupole_coupling_size_MHz": 26.8, "highest_NQR_line_MHz": 4.46}, "Cr": {"Vzz_1e21_V_per_m2": -0.185, "asymmetry": 0.0, "isotope": "53Cr", "quadrupole_coupling_size_MHz": 0.67, "highest_NQR_line_MHz": 0.335}, "Br": {"Vzz_1e21_V_per_m2": 25.1, "asymmetry": 0.37, "Vzz_axis": "towards a neighbouring Cr", "isotope": "79Br", "quadrupole_coupling_size_MHz": 188, "highest_NQR_line_MHz": 95.9}}}, "structure": {"cell": {"a": 7.347, "c": 12.895}, "sites": [["K", "2b", 0, 0, 0], ["Sr", "2c", "1/3", "2/3", 0.25], ["Cr", "2d", "2/3", "1/3", 0.25], ["Br", "12i", 0.0515, 0.3922, 0.6341]], "relaxed_in": "r²SCAN+U+rVV10 (U = 1 eV on Cr)", "starting_structure": "a calculated one from the Alexandria database"}, "ground_state": {"method": "r²SCAN+U+rVV10", "program": "dft", "energy_above_hull_meV_per_atom": 62, "magnetic_order": "ferromagnetic", "kind_of_order_is_decided_in_this_method": false}, "notes_on_the_results": {"notes": ["By Löwdin's projections, Br's p orbital along the axis of Vzz holds 1.69 electrons, and the two across it 1.89 each on average. These counts move charge from anions to cations, so they compare only between sites with like neighbours, and to about 0.03 electron. In our tests such counts followed large changes of a gradient, but not always those of about 10%.", "The remaining notes are on the crystal's structure and ground state.", "The magnetic order is undecided, since the lowest states are too close to rank with confidence. The spins lie 7.3 Å or more apart and hardly couple, so they would be paramagnetic at all but the lowest temperatures."]}, "run_times": {"this_property": ["r²SCAN+U+rVV10 single point with electric field gradients (18 atoms, 108 k-points, spin-polarised): 69 s on 16 vCPUs (Intel Xeon).", "r²SCAN+U+rVV10 single point (18 atoms, 108 k-points, spin-polarised): 73 s on 16 vCPUs (Intel Xeon).", "Together these used 38 vCPU-minutes."]}}